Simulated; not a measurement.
{"formula": "Rb4Sn3Cl10", "space_group": "I4/mmm", "property": "band gap", "method": {"name": "HSE06, without phonons or spin–orbit coupling, but for the values that name the coupling", "program": "dft", "known_error": "In our tests on 31 oxides and halides of Zn, Cd, Ga, In, Ge, Sn or Sb, HSE06's gap was nearly always narrower than the measured one, by 0.55 eV on average."}, "notes": ["The change that spin–orbit coupling makes to the gap is from HSE06 made self-consistent with it.", "If this is a halide perovskite, its gap with the coupling is far too narrow: in our tests by 0.5 eV with germanium, and in static cubic cells by 1.1 to 2.1 with tin and 1.5 with lead.", "Coordinates of k are in the reciprocal axes of the conventional cell."], "values": {"band_gap_eV": 1.49, "gap_type": "direct", "valence_top_at": "zone-boundary point k = (0.5, 0.5, 0)", "conduction_bottom_at": "zone-boundary point k = (0.5, 0.5, 0)", "least_direct_gap_eV": 1.49, "band_gap_with_spin_orbit_eV": 1.25, "least_direct_gap_with_spin_orbit_eV": 1.25}, "structure": {"cell": {"a": 5.5, "c": 38.142}, "sites": [["Rb", "4e", 0, 0, 0.3006], ["Rb", "4e", 0, 0, 0.4318], ["Sn", "2a", 0, 0, 0], ["Sn", "4e", 0, 0, 0.1463], ["Cl", "4c", 0, 0.5, 0], ["Cl", "4e", 0, 0, 0.072], ["Cl", "4e", 0, 0, 0.2171], ["Cl", "8g", 0, 0.5, 0.1434]], "relaxed_in": "r²SCAN+rVV10", "starting_structure": "a calculated one from the Alexandria database"}, "ground_state": {"method": "r²SCAN+rVV10", "program": "dft", "energy_above_hull_meV_per_atom": 69, "band_gap_eV": 1.15, "band_gap_with_spin_orbit_eV": 0.91, "magnetic_order": "none"}, "run_times": {"this_property": ["HSE06 single point with band energies, 2 runs (17 atoms, bands at 2 k-points): 19 s (9 k-points) and 24 s (25 k-points) on 16 vCPUs (Intel Xeon).", "HSE06+SOC single point with band energies (17 atoms, 9 k-points, bands at 2 k-points): 31 s on 32 vCPUs (AMD EPYC).", "Together these used 28 vCPU-minutes."]}}